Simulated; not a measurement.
{"formula": "Sr2SbO2Te2", "space_group": "C2/m", "property": "relaxed structure and formation energy", "method": {"name": "r²SCAN+rVV10", "program": "dft"}, "notes": ["A learned potential took the relaxation's first steps, and DFT finished it. No distortion of lower symmetry was looked for, except any that an order of spins or orbitals brings, so the crystal may be unstable against one.", "The values with spin–orbit coupling rest on a further run, with no atom moved. All the others leave it out.", "The hull is built from a list of measured and predicted phases of these elements, in the same method. Most of those were relaxed by a learned potential and then loosely by DFT, which in a few left the potential's cell as it was.", "The states at the Fermi level are averaged over about 0.1 eV.", "Our list of phases has no other structure of this formula, so none was compared."], "values": {"formation_energy_eV_per_atom": -1.825, "energy_above_hull_meV_per_atom": 106, "cohesive_energy_eV_per_atom": 4.31, "band_gap_eV": 0.0, "states_at_fermi_level_per_eV_per_atom": 0.19, "unenhanced_sommerfeld_coefficient_mJ_per_K2_per_mol_of_atoms": 0.44, "density_g_per_cm3": 5.63, "volume_Å3_per_atom": 24.6, "magnetic_order": "none", "formation_energy_with_spin_orbit_eV_per_atom": -1.819, "band_gap_with_spin_orbit_eV": 0.0, "states_at_fermi_level_with_spin_orbit_per_eV_per_atom": 0.19, "dimensions_of_bonding": 3, "is_polar": false, "nearest_neighbours_Å": {"Sb–O": 2.09, "Sr–O": 2.43, "Sb–Te": 3.0}, "neighbours": {"Sr": "3 O (2 at 2.43 and 1 at 2.47 Å) and 5 Te (1 at 3.48, 2 at 3.58 and 2 at 3.66 Å) [1 more Te at 4.30 Å]", "Sb": "2 O at 2.09 Å (180° apart) and 4 Te at 3.00 Å [SbO₂Te₄ octahedron, angles 85 to 95°]", "O": "1 Sb at 2.09 Å and 3 Sr (2 at 2.43 and 1 at 2.47 Å)", "Te": "2 Sb at 3.00 Å (85° apart) and 5 Sr (1 at 3.48, 2 at 3.58 and 2 at 3.66 Å)"}, "shortest_distances_of_other_pairs_Å": {"Sr–Sr": 3.74, "Sr–Sb": 3.8}, "lowest_mixture_of_other_formulas": [{"formula": "Sr2Sb2O7", "space_group": "Imma", "share_of_atoms": 0.393, "formation_energy_eV_per_atom": -2.405, "structure_is_from": "the Materials Project"}, {"formula": "SrTe", "space_group": "Fm-3m", "share_of_atoms": 0.357, "formation_energy_eV_per_atom": -2.04, "structure_is_from": "the Materials Project"}, {"formula": "Sr2Sb2O2Te3", "space_group": "C2/m", "share_of_atoms": 0.161, "formation_energy_eV_per_atom": -1.532, "structure_is_by_analogy": true}, {"formula": "Sb2Te3", "space_group": "R-3m", "share_of_atoms": 0.089, "formation_energy_eV_per_atom": -0.128, "structure_is_from": "the Materials Project"}], "energy_above_that_mixture_meV_per_atom": 106}, "structure": {"cell": {"a": 12.624, "b": 4.068, "c": 7.818, "beta": 120.91}, "sites": [["Sr", "4i", 0.2021, 0, 0.7707], ["Sb", "2a", 0, 0, 0], ["O", "4i", 0.1842, 0, 0.0713], ["Te", "4i", 0.4459, 0, 0.6836]], "relaxed_in": "r²SCAN+rVV10", "before_relaxation": {"source": "a calculated one from the Alexandria database", "space_group": "C2/m", "cell": {"a": 12.804, "b": 4.116, "c": 7.885, "beta": 119.73}, "sites": [["Sr", "4i", 0.2057, 0, 0.7748], ["Sb", "2a", 0, 0, 0], ["O", "4i", 0.1839, 0, 0.0717], ["Te", "4i", 0.4508, 0, 0.6857]]}}, "notes_on_the_results": {"notes": ["Through its 3 O and 5 Te, Sr shares faces with 3 Sr and 1 Sb, edges with 6 Sr and 3 Sb, and corners with 4 Sr and 4 Sb. Through its 2 O and 4 Te, Sb shares faces with 2 Sr, edges with 6 Sr and 2 Sb, and corners with 8 Sr.", "The formation energy is relative to fcc Sr (ferromagnetic in r²SCAN+rVV10, unlike the real metal; the moments lower that metal by about 8 meV per Sr atom), rhombohedral Sb, O₂ molecules and trigonal Te.", "No moments survive from a start with parallel spins."], "on_the_method": {"known_error": "On compounds with a large volume per atom in our tests, it missed measured formation enthalpies by 0.06 eV per atom and volumes by 1.7% on average. Its competing phases and elements may have used any of our builds. Put on one zero, their energies agreed within 0.13 meV per atom in nine of ten, but about one magnetic run in fifty ended in another state."}}, "run_times": {"relaxation_and_ground_state": ["The learned potential PET-MAD, first guess at the structure, which DFT may not use (7 atoms): 14 s on 4 vCPUs (AMD EPYC).", "r²SCAN+rVV10 single point, 2 runs (7 atoms): 9 s (200 k-points, light settings) and 10 s (54 k-points, spin-polarised) on 4 vCPUs (AMD EPYC).", "r²SCAN+rVV10 single point, 2 runs (7 atoms): 7 s (200 k-points, spin-polarised, light settings) and 8 s (576 k-points) on 16 vCPUs (AMD EPYC).", "r²SCAN+rVV10 relaxation (7 atoms, 225 k-points, 8 steps): 13 s on 16 vCPUs (AMD EPYC).", "r²SCAN+rVV10 single point with band energies (7 atoms, 288 k-points, bands at 386 k-points): 17 s on 16 vCPUs (AMD EPYC).", "r²SCAN+rVV10 single point with density of states (7 atoms, 108 k-points, 864-point k-mesh for the density of states): 5 s on 16 vCPUs (Intel Xeon).", "r²SCAN+rVV10+SOC single point with density of states (7 atoms, 108 k-points, 864-point k-mesh for the density of states): 40 s on 16 vCPUs (Intel Xeon).", "Together these used 26 vCPU-minutes."]}}